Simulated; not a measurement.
{"formula": "LaFeO3", "space_group": "P4mm", "property": "refractive index and optical absorption", "method": {"name": "r²SCAN+U by independent particles, moved to HSE06's gap, without excitons, local fields, phonons or spin–orbit coupling", "program": "dft", "known_error": "We have no test on magnets, and in our tests on 54 other crystals with direct gaps over 1.2 eV, it missed the refractive index measured below the gap by 3% on average."}, "notes": ["In a magnet one shift for all transitions is crude, and those within an ion's own shell, which colour many such crystals, are missing. r²SCAN+U misplaces the f levels of La, so the transitions from or to them are unreliable.", "The onsets share the error of HSE06's gap. In our tests on 44 magnetic insulators of 3d metals, HSE06 missed the measured gap, mostly an edge of absorption, by 0.7 eV on average, and was usually too wide.", "The remaining notes are on the crystal's structure and ground state.", "In our tests on oxides, the gap in r²SCAN with a U missed measured ones by 0.5 eV on average, and was about as often too wide as too narrow.", "r²SCAN+U can choose the wrong magnetic order, or give one to a crystal that really has none."], "caution": "The crystal's structure or ground state is in some doubt; see the notes after the results.", "values": {"refractive_index_at_long_wavelengths": 2.27, "electronic_permittivity": 5.13, "refractive_index_at_589_nm": 2.35, "refractive_index_at_589_nm_by_polarisation": {"across c": 2.35, "along c": 2.34}, "birefringence_at_long_wavelengths": 0.008, "birefringence_at_589_nm": 0.009, "abbe_number": 21, "onset_of_direct_absorption_at_1_per_μm_eV": 3.83, "onset_above_band_gap_eV": 0.12, "onset_of_direct_absorption_at_10_per_μm_eV": 3.89, "direct_absorption_at_589_nm_per_μm": 0, "efficiency_of_an_ideal_solar_cell_0.5_μm_thick_by_direct_absorption_percent": 0.2}, "structure": {"cell": {"a": 3.918, "c": 3.948}, "sites": [["La", "1a", 0, 0, 0], ["Fe", "1b", 0.5, 0.5, 0.4708], ["O", "1b", 0.5, 0.5, 0.9615], ["O", "2c", 0.5, 0, 0.4462]], "relaxed_in": "r²SCAN+U (U = 2.5 eV on Fe)", "starting_structure": "a calculated one from the Open Quantum Materials Database"}, "ground_state": {"method": "r²SCAN+U", "program": "dft", "energy_above_hull_meV_per_atom": 69, "magnetic_order": "antiferromagnetic"}, "notes_on_the_results": {"notes": ["Every transition is moved up by 1.01 eV, which makes the least direct gap 3.83 eV, as in HSE06. The band gap in HSE06 is 3.71 eV, and without phonons nothing is absorbed between the two.", "The transition across r²SCAN+U's least direct gap is weak: its Kane energy 2|p|²/m is 0.13 eV, as a mean over polarisations (0.14 across c and 0.12 along c). Several states lie at each end, and the Kane energy is summed over those at one end. The first transition at that point whose mean Kane energy is 1 eV or more lies 1.41 eV higher. But absorption is strong just above that gap, so the transition across the least direct gap doesn't describe the edge.", "Up to 11 eV, the mean ε₂, smoothed by 0.1 eV, has 5 peaks, of which the lowest in energy and the most prominent are 1.4 at 4.0 eV, 8.1 at 5.4 eV, 9.6 at 6.0 eV and 6.3 at 9.1 eV.", "The remaining notes are on the crystal's structure and ground state.", "The crystal's relaxation moved far from the starting structure.", "The crystal lies 69 meV per atom above another structure of this formula, a measured one (COD 1561805) in space group Pnma."]}, "run_times": {"this_property": ["HSE06 single point with band energies, 2 runs (10 atoms, 75 k-points, spin-polarised): 23 s (bands at 1 k-point) and 44 s (bands at 8 k-points) on 16 vCPUs (Intel Xeon).", "r²SCAN+U single point with independent-particle optics (10 atoms, 7×7×7 k-mesh, 107 bands, k·p interpolation between the k-points, spin-polarised): 95 s on 4 vCPUs (Intel Xeon).", "r²SCAN+U single point with independent-particle optics (10 atoms, 7×7×7 k-mesh, 1 k-point for the optics, 50 empty bands, spin-polarised): 55 s on 4 vCPUs (Intel Xeon).", "Together these used 28 vCPU-minutes."]}}